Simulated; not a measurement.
{"step": "CHNH* → CH* + NH*", "face": "Mo(321)", "about": "Part of a network of reactions for the thermal atomic layer deposition of Mo on itself. The slab was cut from the crystal at rev-vdW-DF2's lattice (a = 3.149 Å), and is 8.2 Å thick, with its lowest 45% of atoms held. It has narrow (110) terraces, between close-packed steps. In rev-vdW-DF2's tests of this slab with Cl, CO and an adatom, a finer k-mesh than the energies' moved an energy of adsorption by up to 0.02 eV (0.9%), a wider cell (where the site was the same) by 0.010 eV (0.5%), and more held layers by 0.007 eV (0.4%), where the percentages are of those energies' mean size.", "method": "Plane-wave PAW DFT in our DFT code. rev-vdW-DF2 made the structures and vibrations, from starts that learned potentials proposed, and r²SCAN+rVV10, optB88-vdW and RPBE are single points on those structures. optB88-vdW is close kin to rev-vdW-DF2, so their agreement shows little, and RPBE has no dispersion, so it binds large fragments too weakly. A star marks what is adsorbed. Each fragment is alone in its cell on a clean face, where a film that grows is crowded and rough. Energies are electronic, with no zero-point energy unless they say so. The slab is Mo66, with its lowest 30 atoms held, in a cell of 1.11 nm² by 22.5 Å, with a dipole correction. Its k-mesh is 2×2 shifted for structures and 3×3 for energies, which are extrapolated from a Gaussian smearing of 0.2 eV. Each energy had a search for lower electronic states. rev-vdW-DF2's also tested for a magnet, and the other methods have spin only where it found one. Wavenumbers are with the slab held still, so by the reduced mass the stretch of a bond to one of its atoms is too low, by up to about half where that atom is much the lighter. Reactants and products are each at their lowest found, and apart, from runs that aren't among those timed here. Atoms count as bonded within 1.22 times the sum of their covalent radii plus 0.1 Å, and hollows of different stacking aren't told apart.", "search": "The learned potential PET-MAD began 18 scans and 40 guesses with the bonds half made, and refined the lowest, which it also tried at 24 other places. Another learned potential climbed from 32 copies of the lowest tops. DFT tried 2 of the lowest paths, and a lower one may exist. Moves between sites and conformers are taken to be faster than the step. One calculator jumped between all these structures, which is the likely cause of any warning on its trajectory's energy.", "known_errors": ["Against 15 barriers of small molecules on Ru, Rh, Ir and NiAl, derived from measurements (three are those of functionals that match molecular beams, one of them RPBE), the mean absolute error was 0.41 eV (46% of the mean size) in rev-vdW-DF2, 0.50 (55%) in r²SCAN+rVV10, 0.35 (39%) in optB88-vdW and 0.16 (18%) in RPBE. On average rev-vdW-DF2 put the 7 from the gas 0.56 eV (77%) too low, the 5 splittings on the surface 0.29 eV (31%) too low and the 3 recombinations 0.28 eV (22%) too high. In rev-vdW-DF2, 29 differences between them of over 0.2 eV (0.87 on average) were 58% off, and 86% had the right sign. So rev-vdW-DF2 missed our pass mark (0.2 eV and 25%, with differences under 50% off and 85% right in sign). RPBE met it. Trends between faces are barely tested. No measured case had a halogen, a precursor or a large ligand, or was on Mo or a silicide.", "A random 162 steps were searched again on PET-MAD alone, about three times as hard and from another seed. In rev-vdW-DF2 its top was over 0.1 eV lower (about 14% of a typical barrier) in 24, and that much higher in 11. Only 10 of the lower ones were converged saddles that lead to the products, and those were at most 0.5 eV lower.", "As a test of the program alone, VASP made r²SCAN+rVV10 single points on the same structures for 1099 steps of smaller fragments without spin. Its barriers differed from our DFT code's by a mean 0.004 eV (0.6% of their mean size), and by at most 0.03."], "outcome": "The top is a saddle that was converged on DFT's forces, with a negative curvature along its mode. DFT relaxations from its two sides gave the structures before and after it. Those could stop at 0.05 eV/Å, so either may be a shelf and no true minimum.", "top_above_the_reactants_eV": {"rev-vdW-DF2": 0.54, "r²SCAN+rVV10": 0.6, "optB88-vdW": 0.57, "RPBE": 0.7, "range": "0.16 eV, 27% of their mean size (0.06 eV without RPBE)"}, "reaction_energy_eV": {"rev-vdW-DF2": -0.99, "r²SCAN+rVV10": -1.06, "optB88-vdW": -0.99, "RPBE": -0.91, "range": "0.15 eV, 15% of their mean size (0.07 eV without RPBE)", "signs": "agree"}, "rates": {"about": "By transition-state theory, at kT/h over the highest in free energy of the top and the two sides, with no tunnelling, diffusion or count of equivalent paths. Where two fragments meet, a constant is per site, and is to be multiplied by both coverages. The adsorbate's atoms vibrate harmonically on a rigid slab, with imaginary modes and those under 50 cm⁻¹ raised to that, which understates the entropy of what is loosely bound.", "°C": [200, 300, 400], "forward": {"rev-vdW-DF2_zero_point_change_to_the_top_eV": -0.08, "rev-vdW-DF2_prefactor_over_the_top_at_300_°C_per_s": "8.0e+12", "log10_rate_constant_per_s": {"rev-vdW-DF2": [7.9, 8.9, 9.5], "r²SCAN+rVV10": [7.3, 8.3, 9.1], "optB88-vdW": [7.6, 8.5, 9.3], "RPBE": [6.3, 7.5, 8.4], "range": [1.6, 1.4, 1.1], "range_without_RPBE": [0.6, 0.6, 0.4]}}, "backward": {"rev-vdW-DF2_zero_point_change_to_the_top_eV": 0.02, "rev-vdW-DF2_prefactor_over_the_top_at_300_°C_per_s": "6.5e+12", "log10_rate_constant_per_s": {"rev-vdW-DF2": [-3.7, -0.8, 1.2], "r²SCAN+rVV10": [-5.2, -2.0, 0.2], "optB88-vdW": [-4.1, -1.1, 1.0], "RPBE": [-4.6, -1.5, 0.6], "range": [1.5, 1.2, 1.0], "range_without_RPBE": [1.5, 1.2, 1.0]}}}, "in_rev-vdW-DF2": {"apart": {"CHNH*": "C to 3 Mo; N to 3 Mo", "CH*": "C to 4 Mo", "NH*": "N to 3 Mo"}, "along_the_path": {"before": {"eV_against_the_top_on_the_structures_mesh": -0.27, "parting_C1–N3_Å": 1.47, "bonded": "C to 4 Mo; N to 3 Mo"}, "top": {"eV_against_the_top_on_the_structures_mesh": 0.0, "parting_C1–N3_Å": 1.85, "bonded": "C to 4 Mo; N to 3 Mo"}, "after": {"eV_against_the_top_on_the_structures_mesh": -1.37, "parting_C1–N3_Å": 4.03, "bonded": "C to 4 Mo; N to 3 Mo"}}, "at_the_top": {"bonds_to_the_slab_Å": {"C1–Mo(s)": [2.13, 2.21, 2.28, 2.47], "N3–Mo(s)": [2.08, 2.13, 2.28]}, "own_bonds_Å": {"C1–H2": 1.1, "C1–N3": 1.85, "N3–H4": 1.03}, "bader_charge_e": -1.43, "bader_charges_e": {"C1": -0.7, "H2": 0.06, "N3": -1.16, "H4": 0.38}, "work_function_eV": {"clean": 4.45, "with_it": 4.21}, "d_band_centre_of_the_bonded_atoms_when_clean_eV": -0.19, "largest_move_of_a_slab_atom_Å": 0.17, "wavenumbers_cm-1": "439i 200 289 386 443 507 584 685 962 1022 2933 3352", "structure_Å": "C1 0.00 0.00 0.33; H2 0.38 0.07 1.36; N3 -1.78 0.22 0.79; H4 -1.59 0.73 1.66; Mo(s) -1.54 0.92 -1.37; Mo(s) 0.50 -1.03 -1.48; Mo(s) 1.36 1.42 -0.68; Mo(s) -1.45 -1.74 0.03; Mo(s) -3.71 0.16 0.03"}}, "run_times": ["a search for a fragment's poses with the learned potential PET-MAD (70 atoms): 158 s on 16 vCPUs (Intel Xeon).", "a search for a step's saddles with the learned potential PET-MAD (70 atoms): 203 s on 16 vCPUs (Intel Xeon).", "rev-vdW-DF2 search for a saddle and its ends in our DFT code, with the learned potential PET-MAD choosing the steps (70 atoms): 1,967 s on 16 vCPUs (Intel Xeon).", "rev-vdW-DF2 relaxation of a slab in our DFT code (66 atoms): 29 s on 16 vCPUs (AMD EPYC).", "rev-vdW-DF2 single point on a slab in our DFT code, with a search for lower electronic states, 3 runs (66 to 70 atoms): 15 to 456 s each on 16 vCPUs (AMD EPYC, Intel Xeon).", "r²SCAN+rVV10 single point on a slab in our DFT code, with a search for lower electronic states, 2 runs (66 to 70 atoms): 109 to 412 s each on 16 vCPUs (AMD EPYC, Intel Xeon).", "optB88-vdW single point on a slab in our DFT code, with a search for lower electronic states, 2 runs (66 to 70 atoms): 31 to 114 s each on 16 vCPUs (AMD EPYC, Intel Xeon).", "RPBE single point on a slab in our DFT code, with a search for lower electronic states, 2 runs (66 to 70 atoms): 29 to 45 s each on 16 vCPUs (AMD EPYC).", "searches for saddles and their ends with a learned potential, and not DFT (70 atoms): 37 s on one shared H100.", "rev-vdW-DF2 force constants of an adsorbate by finite differences in our DFT code (70 atoms): 355 s on 16 vCPUs (AMD EPYC)."]}